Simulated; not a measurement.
{"formula": "Nb2SiC", "space_group": "P6_3/mmc", "property": "orbital make-up of the electronic states", "method": {"name": "r²SCAN, with Löwdin's projections of the states", "program": "our DFT code", "known_error": "In our tests on 61 crystals, our DFT code and VASP agreed within 0.05 eV on a centre and 1 point on a share nine times in ten, but another choice of orbitals often changes a share by 10 to 60% of itself, and typically moves a centre by 0.1 eV, or by 0.3 for an early metal's d and 0.7 for a metal's p."}, "notes": ["Our DFT code projects the states on free atoms' orbitals, made orthogonal by Löwdin's method, and our own script averages over energy, so counts and shares are approximate.", "A shell's centre is the mean energy of the middle 80% of its filled states, over all its element's atoms, and its marks are the means around their 10% and 90% points. Its count includes its share of the bonds, so a formally empty shell has one too.", "Energies are from the Fermi level, and states are counted down to −17 eV. A shell may have gaps between its marks, so its centre is a mean and needn't be a level. Weight in a distant band can pull a mark far out, and the centre too.", "Densities of states are of both spins, and are converged to about 5%, except beside narrow peaks and in dips. Those at the Fermi level are averaged over about 0.1 eV, so beside a steep edge they take in its tail.", "The rest of the states lies in shells that aren't named, such as most elements' outer s, or in no orbital, as between the atoms. Most metals' empty p shells aren't projected on, so their neighbours' counts and shares take in part of that weight."], "structure": {"cell": {"a": 3.229, "c": 12.333}, "sites": [["Nb", "4f", "1/3", "2/3", 0.597], ["Si", "2c", "1/3", "2/3", 0.25], ["C", "2a", 0, 0, 0]], "relaxed_in": "r²SCAN", "starting_structure": "a calculated one from the Open Quantum Materials Database"}, "values": {"filled_shells": {"Nb 4d": {"electrons_per_atom": 4.2, "centre_eV": -3.44, "lower_mark_eV": null, "upper_mark_eV": -0.7}, "Si 3p": {"electrons_per_atom": 2.7, "centre_eV": -3.29, "lower_mark_eV": -6.5, "upper_mark_eV": -1.1}, "C 2p": {"electrons_per_atom": 3.1, "centre_eV": -4.62, "lower_mark_eV": -5.9, "upper_mark_eV": -3.1}}, "states_at_the_fermi_level_per_eV_per_atom": 0.3, "mean_states_per_eV_per_atom_in_ranges_from_the_fermi_level": {"−1.5 to 0 eV": 0.38, "−0.3 to 0 eV": 0.32, "0 to 0.3 eV": 0.33, "0 to 1.5 eV": 0.43}, "shares_at_the_fermi_level_percent": {"Nb 4d": 70, "Si 3p": 17, "C 2p": 7, "the rest": 5}, "states_at_the_fermi_level_per_eV_per_atom_of_its_element": {"Nb 4d": 0.42, "Si 3p": 0.21, "C 2p": 0.087}}, "ground_state": {"method": "r²SCAN", "program": "our DFT code", "energy_above_hull_meV_per_atom": 65, "magnetic_order": "none"}, "notes_on_the_results": {"notes": ["Part of Nb 4d lies far down, among the s bands, which pull its lower mark down to −8.1 eV, so that isn't given as a value.", "Within 1.5 eV of the Fermi level the density of states, per eV and atom and averaged over about 0.1 eV, is highest (0.67) at the upper end of that range. Within 1.5 eV of the Fermi level it is lowest (0.30) at −0.05 eV."]}, "run_times": {"this_property": ["Our DFT code, r²SCAN single point with density of states (8 atoms, 507 k-points, 3,174-point k-mesh for the density of states): 26 s on 4 vCPUs (AMD EPYC)."]}}